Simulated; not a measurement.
{"formula": "Pd6Pt2Au3", "space_group": "P-1", "property": "Bader charges", "method": {"name": "r²SCAN, with Bader's analysis of the density", "program": "our DFT code", "known_error": "In our tests on over 100 crystals, our DFT code's and VASP's mean charges of an element differed by 0.01 e in the median, and by about 0.3 e at most, in perchlorates, where our DFT code's match a calculation with all the electrons."}, "notes": ["A Bader charge is not an oxidation state: in a salt it's usually smaller, and in an alloy it also counts how the atoms share the space.", "Our own script averages the atoms' charges, and gives any maximum of the density on a bond between two like atoms of a non-metal or metalloid to those atoms.", "Electrons between the atoms, as in an electride, count as an atom's unless the density has a maximum there.", "The values leave out spin–orbit coupling.", "The remaining notes are on the crystal's structure and ground state.", "The magnetic orders were compared without spin–orbit coupling, which is strong on Pt, and can change which is lowest."], "caution": "The crystal's structure or ground state is in some doubt; see the notes after the results.", "values": {"mean_charges_e": {"Pd": 0.08, "Pt": -0.17, "Au": -0.06}, "mean_basin_volumes_Å3": {"Pd": 14.7, "Pt": 17.0, "Au": 16.7}}, "structure": {"cell": {"a": 4.86, "b": 4.874, "c": 7.424, "alpha": 90.32, "beta": 96.28, "gamma": 99.4}, "sites": [["Pd", "2i", 0.0909, 0.1837, 0.3699], ["Pd", "2i", 0.2737, 0.5444, 0.0906], ["Pd", "2i", 0.3617, 0.7211, 0.4501], ["Pt", "2i", 0.1772, 0.3639, 0.7248], ["Au", "1a", 0, 0, 0], ["Au", "2i", 0.4528, 0.9067, 0.8114]], "relaxed_in": "r²SCAN", "starting_structure": "a calculated one from the Alexandria database"}, "ground_state": {"method": "r²SCAN", "program": "our DFT code", "energy_above_hull_meV_per_atom": 46, "magnetic_order": "ferromagnetic"}, "notes_on_the_results": {"notes": ["The remaining notes are on the crystal's structure and ground state.", "DFT often gives a metal weak moments that the real one lacks, so this one's may not be real.", "Spin–orbit coupling takes the ground state's density of states at the Fermi level from 1.00 to 1.29 per eV per atom. So large a change may come from a sharp peak, and is then unreliable.", "Spin–orbit coupling takes the ground state's largest spin moment from 0.39 to 0.13 μB."]}, "run_times": {"this_property": ["Our DFT code, r²SCAN single point with Bader charges (11 atoms, 560 k-points, spin-polarised): 1.8 min on 16 vCPUs (AMD EPYC)."]}}